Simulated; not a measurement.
{"property": "hyperfine couplings of a paramagnetic defect, as ESR and ENDOR would see them", "host": "α-Al₂O₃", "formula": "Al2O3", "defect": "C on a site of Al next to a vacancy of Al", "symbol": "C_Al–v_Al", "charge": -1, "spin_S": "1/2", "method": "Every coupling is calculated by DFT, and not measured, in the plane-wave PAW program VASP 6.6.1 (a patched build), with the tensors as in Szász, Hornos, Marsman and Gali (Phys. Rev. B 88, 075202). Each is under its method's name: the screened hybrid HSE06; DD-PBE0, an unscreened hybrid with a share of 1/ε∞ = 0.322 of exact exchange (with ε∞ from r²SCAN in our DFT code); the meta-GGA r²SCAN; or the GGA PBEsol. With less exact exchange a trapped carrier tends to spread further. The cell has 190 sites, on r²SCAN's lattice from our DFT code, with the Γ point alone, a cutoff of 400 eV and the PAW files Al_GW, C and O. The starting structure and the spin came from an earlier search over sites, shapes and spins, in r²SCAN and HSE06 in our DFT code. HSE06 relaxed it at that spin, aiming at forces under 0.05 eV/Å. Each method was then made self-consistent at that one structure and spin, from HSE06's orbitals. The contact term includes VASP's perturbative term for the core's polarisation at C and O, which VASP finds with a GGA's potential in every method. It leaves out the frozen core's polarisation at Al. The calculation is scalar-relativistic, with no spin–orbit coupling, and so has no g shift and no orbital term. It has no vibrations either. Nuclear spins, moments and abundances are from EasySpin's table, after Stone (IAEA INDC(NDS)-0658 and 0650).", "lab_check": "For nuclei other than transition-metal guests' own, the method passed its check against 73 measured couplings of 45 centres: HSE06's median error in a coupling's size was 7%, with 65 within 30%. DD-PBE0's was 7%, r²SCAN's 10% and PBEsol's 19%. HSE06's median error in 16 measured quadrupole couplings' sizes was 8%, and 58 of 71 centres had the point group of their source's model. Signs weren't checked, and many of the measured values were read from abstracts or from others' tables. Another 8 measured centres have no finished calculation.", "known_error": "In tests in HSE06 on a few centres, the largest coupling of the atom with the most spin changed by up to 7% in a cell twice as large (5 centres, in SiC, AlN, Si₃N₄ and HfO₂), by up to 3% with a higher cutoff and finer grids (9 centres), and by under 1% when relaxed further (10). In the first two of those tests, weaker couplings changed by up to 11% and 6%. All of those were at the Γ point. For five more centres in smaller cells of InGaZnO₄, In₂O₃ and ZnO, three of them at a mean-value point, the higher cutoff and finer grids changed none by over 4%. In narrower gaps the spin reaches further, and the errors are larger: for Se⁺ in Si, in PBEsol, 512 sites on a mesh changed the nearest Si's coupling by about 20%, and a weaker one by over a factor of two. Each PAW file was tested on a few small radicals or free ions, against all-electron X2C in PySCF in the same functional, with the coupling's operator by our own code. Each isotope below has VASP's error in a for the worst test with s-like spin, and for the worst with pure p or d spin, whose a comes from polarisation alone, where there was such a test. Those errors are percentages of the all-electron HSE06 value, and a positive one lies on the side away from zero. With p or d spin, much of r²SCAN's and PBEsol's difference from HSE06 in a is this error in the core's treatment, so b and the atoms' spins compare the functionals more fairly. The field gradients weren't tested in that way. Quadrupole couplings of B, Zn, Ga, Ge and In may be somewhat off. Searching 61 defects again, with three times the random moves, found a lower state at 7 of their 183 stable charges (4%).", "definitions": "Couplings are for H = S·A·I, with the state's whole spin S, and include the sign of the isotope's magnetic moment. The isotropic part a is the contact term. The axial part b is half of the dipolar principal value of largest size, so an axial tensor has a + 2b along its axis and a − b across it. At g = 2, 28.0 MHz splits a line by 1 mT. Vzz is the electric field gradient's principal value of largest size, and η is |Vxx − Vyy|/|Vzz|. In the methods other than HSE06, b and Vzz are from the principal values whose axes lie nearest to HSE06's. An atom's spin is the net spin, in electrons, of all the space that is nearer to it than to any other atom, so a vacancy's is shared among its neighbours. The parts by angular momentum are those within its PAW sphere, which misses much of a diffuse orbital and can take in some of a neighbour's. Places are in Å from the defect's middle. They and the axes are in the Cartesian frame of the primitive cell below. A small v is a vacancy.", "notes": ["The quadrupole coupling of Al may be somewhat too small, through its PAW file."], "structure_in_HSE06": {"in_words": "One Al lies between the sites, with 6 O at 1.89 to 1.95 Å. One C lies between the sites, with 3 O at 1.28 to 1.29 Å. A 6-fold site of Al is empty, 1.86 Å from the Al and 5.20 Å from the C. A 6-fold site of Al is empty, 4.64 Å from the Al and 1.30 Å from the C. A 6-fold site of Al is empty, 1.99 Å from the Al and 1.35 Å from the C. Those two atoms are 3.34 Å apart. A host's atom between the sites, with an empty site beside it, has sometimes just swung aside, with its bonds whole.", "atoms_as_element_x_y_z_spin": ["Al 0.00 0.00 1.62 0.00", "C 0.00 0.00 -1.72 0.00", "O 0.64 -1.11 -1.69 0.00", "O 0.63 1.12 -1.71 0.00", "O -1.29 0.00 -1.72 0.00", "O 0.93 1.37 2.53 0.00", "O 0.72 -1.49 2.53 0.00", "O -1.65 0.11 2.53 0.00", "O -0.73 1.48 0.60 0.00", "O 1.65 -0.11 0.60 0.00", "O -0.92 -1.37 0.60 0.00", "O 1.79 0.15 -3.90 0.02", "O -0.78 -1.62 -3.90 0.01", "O -1.03 1.56 -3.91 0.78", "O -0.77 1.33 4.91 0.00", "O -0.78 -1.34 4.91 0.00", "O 1.55 -0.01 4.92 0.00", "Al 0.01 -0.01 5.92 0.00"]}, "spin_on_all_atoms_by_element": {"HSE06": {"Al": -0.01, "C": 0.0, "O": 1.01}, "DD-PBE0": {"Al": -0.01, "C": 0.0, "O": 1.01}, "r²SCAN": {"Al": -0.01, "C": 0.0, "O": 1.01}, "PBEsol": {"Al": -0.01, "C": 0.0, "O": 1.01}}, "isotopes": {"¹³C": {"I": "1/2", "γ/2π_MHz/T": 10.708, "natural_abundance_percent": 1.07, "tests_on_radicals": {"with s-like spin": {"all_electron_a_in_HSE06_MHz": 288, "VASP's_error_percent": {"HSE06": 1, "r²SCAN": 9, "PBEsol": 5}}, "with pure p spin": {"all_electron_a_in_HSE06_MHz": 83.2, "VASP's_error_percent": {"HSE06": 5, "r²SCAN": 40, "PBEsol": 19}}, "VASP's_error_in_b_in_HSE06_percent": 3}}, "²⁷Al": {"I": "5/2", "γ/2π_MHz/T": 11.103, "Q_barn": 0.1466, "natural_abundance_percent": 100.0, "tests_on_radicals": {"with s-like spin": {"all_electron_a_in_HSE06_MHz": 640, "VASP's_error_percent": {"HSE06": -1, "r²SCAN": -5, "PBEsol": 0}}, "with pure p spin": {"all_electron_a_in_HSE06_MHz": -118, "VASP's_error_percent": {"HSE06": 4, "r²SCAN": 11, "PBEsol": -4}}, "VASP's_error_in_b_in_HSE06_percent": 0}}, "¹⁷O": {"I": "5/2", "γ/2π_MHz/T": -5.774, "Q_barn": -0.0256, "natural_abundance_percent": 0.038, "tests_on_radicals": {"with s-like spin": {"all_electron_a_in_HSE06_MHz": -275, "VASP's_error_percent": {"HSE06": 3, "r²SCAN": 15, "PBEsol": 6}}, "with pure p spin": {"all_electron_a_in_HSE06_MHz": -58.8, "VASP's_error_percent": {"HSE06": 5, "r²SCAN": 69, "PBEsol": 19}}, "VASP's_error_in_b_in_HSE06_percent": 2}}}, "about_the_shells": "No symmetry was imposed on the runs. The approximate point group has those of the crystal's operations that keep the nearby atoms within 0.07 Å (0.2 Å in a flexible network, if its bonds match), and the main spins and their couplings within 15%, in HSE06 or on a mesh if one was run. Spins and tensors are averaged over it, since the supercell and its k-point often have less symmetry than the defect. Where they split like nuclei by more than that, the group found is too low. A shell is the nuclei of one element that lie about as far from the defect's middle and whose principal values match within about 5% of the largest, by symmetry or by chance. Its values are their mean, and its place, neighbours and axis are those of one of them. Only the defect's own atoms, those with the most spin and the most strongly coupled are given, and none that lies nearly as close to the defect's image in the next cell. The values are for one frozen structure, whose spin can be gathered on fewer atoms than ESR finds. A real centre that hops or tunnels between like distortions shows their average, and one on another of the host's sites may differ.", "approximate_point_group": "C1", "shells": [{"nucleus": "¹³C", "count": 1, "role": "the defect's own", "place_Å": "0.00 0.00 -1.72", "from_the_nearest_atom_with_the_most_spin_Å": 2.88, "neighbours": "3 O at 1.28 to 1.29 Å", "spin_on_each_atom": {"HSE06": 0.0, "DD-PBE0": 0.0, "r²SCAN": -0.001, "PBEsol": 0.0}, "isotropic_a_MHz": {"HSE06": 0.0, "DD-PBE0": 0.03, "r²SCAN": -0.05, "PBEsol": -0.12}, "core's_part_of_a_in_HSE06_MHz": 0.01, "axial_b_MHz": {"HSE06": 0.69, "DD-PBE0": 0.73, "r²SCAN": 0.57, "PBEsol": 0.45}, "principal_values_in_HSE06_MHz": [1.38, -0.69, -0.69], "axis_of_b_in_HSE06": "0.34 -0.52 0.79"}, {"nucleus": "²⁷Al", "count": 1, "role": "the defect's own", "place_Å": "0.00 0.00 1.62", "from_the_nearest_atom_with_the_most_spin_Å": 5.84, "neighbours": "6 O at 1.89 to 1.95 Å", "spin_on_each_atom": {"HSE06": 0.0, "DD-PBE0": 0.0, "r²SCAN": 0.0, "PBEsol": 0.0}, "isotropic_a_MHz": {"HSE06": 0.0, "DD-PBE0": 0.0, "r²SCAN": -0.02, "PBEsol": -0.07}, "axial_b_MHz": {"HSE06": 0.1, "DD-PBE0": 0.1, "r²SCAN": 0.1, "PBEsol": 0.1}, "principal_values_in_HSE06_MHz": [0.2, -0.11, -0.09], "axis_of_b_in_HSE06": "0.12 -0.17 0.98", "quadrupole_coupling_eQVzz/h_MHz": {"HSE06": 3.97, "DD-PBE0": 4.01, "r²SCAN": 3.69, "PBEsol": 3.84}, "η_in_HSE06": 0.01}, {"nucleus": "¹⁷O", "count": 1, "role": "the one with the most spin in HSE06", "place_Å": "-1.03 1.56 -3.91", "neighbours": "3 Al at 1.87 to 1.94 Å", "spin_on_each_atom": {"HSE06": 0.783, "DD-PBE0": 0.825, "r²SCAN": 0.665, "PBEsol": 0.529}, "spin_in_its_sphere_in_HSE06": {"s": 0.012, "p": 0.643}, "isotropic_a_MHz": {"HSE06": -52.1, "DD-PBE0": -58.6, "r²SCAN": -87.0, "PBEsol": -25.6}, "core's_part_of_a_in_HSE06_MHz": 102, "axial_b_MHz": {"HSE06": -122, "DD-PBE0": -127, "r²SCAN": -105, "PBEsol": -81.3}, "principal_values_in_HSE06_MHz": [-296, 69.9, 69.4], "axis_of_b_in_HSE06": "-0.58 0.81 0.04", "quadrupole_coupling_eQVzz/h_MHz": {"HSE06": -13.1, "DD-PBE0": -14.0, "r²SCAN": -10.6, "PBEsol": -7.4}, "η_in_HSE06": 0.2}, {"nucleus": "¹⁷O", "count": 1, "place_Å": "-3.07 2.65 -3.85", "from_the_nearest_atom_with_the_most_spin_Å": 2.32, "neighbours": "4 Al at 1.86 to 2.05 Å", "spin_on_each_atom": {"HSE06": 0.121, "DD-PBE0": 0.109, "r²SCAN": 0.121, "PBEsol": 0.116}, "spin_in_its_sphere_in_HSE06": {"s": 0.004, "p": 0.107}, "isotropic_a_MHz": {"HSE06": -26.5, "DD-PBE0": -28.8, "r²SCAN": -28.3, "PBEsol": -15.8}, "core's_part_of_a_in_HSE06_MHz": 17.4, "axial_b_MHz": {"HSE06": -21.3, "DD-PBE0": -19.5, "r²SCAN": -21.0, "PBEsol": -19.0}, "principal_values_in_HSE06_MHz": [-69.1, -5.23, -5.18], "axis_of_b_in_HSE06": "0.89 -0.43 -0.17", "quadrupole_coupling_eQVzz/h_MHz": {"HSE06": 3.12, "DD-PBE0": 3.05, "r²SCAN": 2.96, "PBEsol": 2.81}, "η_in_HSE06": 0.58}, {"nucleus": "²⁷Al", "count": 1, "place_Å": "-2.37 1.37 -5.29", "from_the_nearest_atom_with_the_most_spin_Å": 1.94, "neighbours": "6 O at 1.80 to 2.05 Å", "spin_on_each_atom": {"HSE06": -0.007, "DD-PBE0": -0.007, "r²SCAN": -0.006, "PBEsol": -0.004}, "spin_in_its_sphere_in_HSE06": {"s": -0.002, "p": -0.004, "d": -0.001}, "isotropic_a_MHz": {"HSE06": -19.7, "DD-PBE0": -20.2, "r²SCAN": -16.7, "PBEsol": -14.2}, "axial_b_MHz": {"HSE06": 1.02, "DD-PBE0": 1.12, "r²SCAN": 0.72, "PBEsol": 0.52}, "principal_values_in_HSE06_MHz": [-20.9, -20.6, -17.6], "axis_of_b_in_HSE06": "0.80 -0.02 0.60", "quadrupole_coupling_eQVzz/h_MHz": {"HSE06": 6.08, "DD-PBE0": 6.15, "r²SCAN": 5.81, "PBEsol": 5.91}, "η_in_HSE06": 0.26}, {"nucleus": "²⁷Al", "count": 1, "place_Å": "0.07 2.80 -4.77", "from_the_nearest_atom_with_the_most_spin_Å": 1.87, "neighbours": "6 O at 1.84 to 1.98 Å", "spin_on_each_atom": {"HSE06": -0.005, "DD-PBE0": -0.005, "r²SCAN": -0.005, "PBEsol": -0.003}, "spin_in_its_sphere_in_HSE06": {"s": -0.002, "p": -0.004}, "isotropic_a_MHz": {"HSE06": -19.2, "DD-PBE0": -19.6, "r²SCAN": -18.0, "PBEsol": -14.6}, "axial_b_MHz": {"HSE06": 1.38, "DD-PBE0": 1.45, "r²SCAN": 1.03, "PBEsol": 0.84}, "principal_values_in_HSE06_MHz": [-20.7, -20.4, -16.4], "axis_of_b_in_HSE06": "0.62 0.67 -0.42", "quadrupole_coupling_eQVzz/h_MHz": {"HSE06": -2.0, "DD-PBE0": -2.1, "r²SCAN": -1.72, "PBEsol": -1.73}, "η_in_HSE06": 0.59}, {"nucleus": "²⁷Al", "count": 1, "place_Å": "-2.41 1.39 -2.57", "from_the_nearest_atom_with_the_most_spin_Å": 1.93, "neighbours": "6 O at 1.83 to 1.98 Å", "spin_on_each_atom": {"HSE06": -0.005, "DD-PBE0": -0.005, "r²SCAN": -0.005, "PBEsol": -0.003}, "spin_in_its_sphere_in_HSE06": {"s": -0.002, "p": -0.003, "d": -0.001}, "isotropic_a_MHz": {"HSE06": -17.5, "DD-PBE0": -18.0, "r²SCAN": -15.5, "PBEsol": -13.0}, "axial_b_MHz": {"HSE06": 1.4, "DD-PBE0": 1.47, "r²SCAN": 1.11, "PBEsol": 0.97}, "principal_values_in_HSE06_MHz": [-19.0, -18.9, -14.8], "axis_of_b_in_HSE06": "0.71 0.03 -0.70", "quadrupole_coupling_eQVzz/h_MHz": {"HSE06": 7.28, "DD-PBE0": 7.19, "r²SCAN": 7.27, "PBEsol": 7.57}, "η_in_HSE06": 0.45}, {"nucleus": "¹⁷O", "count": 1, "place_Å": "1.79 0.15 -3.90", "from_the_nearest_atom_with_the_most_spin_Å": 3.14, "neighbours": "3 Al at 1.77 to 1.86 Å", "spin_on_each_atom": {"HSE06": 0.018, "DD-PBE0": 0.012, "r²SCAN": 0.049, "PBEsol": 0.07}, "spin_in_its_sphere_in_HSE06": {"s": 0.001, "p": 0.017}, "isotropic_a_MHz": {"HSE06": -3.65, "DD-PBE0": -3.08, "r²SCAN": -8.0, "PBEsol": -5.59}, "core's_part_of_a_in_HSE06_MHz": 2.62, "axial_b_MHz": {"HSE06": -3.4, "DD-PBE0": -2.37, "r²SCAN": -8.09, "PBEsol": -10.7}, "principal_values_in_HSE06_MHz": [-10.4, -0.27, -0.23], "axis_of_b_in_HSE06": "0.99 -0.17 0.01", "quadrupole_coupling_eQVzz/h_MHz": {"HSE06": 2.59, "DD-PBE0": 2.72, "r²SCAN": 1.87, "PBEsol": 1.51}, "η_in_HSE06": 0.59}], "agreement_between_methods": {"about": "Each is against HSE06. The overlap is 1 − Σ|s − s′|/Σ(|s| + |s′|) over all atoms, and is 1 where their spins are the same. The counts and the mean are over the shells above that have a principal value of 5 MHz or more in HSE06, and the mean is of the changes' sizes, in the principal value whose axis lies nearest to that of HSE06's largest.", "DD-PBE0": {"overlap_of_the_atoms'_spins": 0.96, "shells_with_the_same_sign_of_a": "6 of 6", "same_strongest_shell": true, "mean_change_in_the_largest_principal_value_percent": 7}, "r²SCAN": {"overlap_of_the_atoms'_spins": 0.88, "shells_with_the_same_sign_of_a": "6 of 6", "same_strongest_shell": true, "mean_change_in_the_largest_principal_value_percent": 28}, "PBEsol": {"overlap_of_the_atoms'_spins": 0.75, "shells_with_the_same_sign_of_a": "6 of 6", "same_strongest_shell": true, "mean_change_in_the_largest_principal_value_percent": 50}}, "host_crystal": {"space_group": "R-3c", "primitive_cell_Å": ["-4.7596 0.0000 0.0000", "2.3798 -4.1219 0.0000", "-2.3798 1.3740 4.3321"], "supercell_matrix": [[-2, -3, -1], [0, 2, -1], [3, 0, -1]], "nearest_image_Å": 12.7}, "run_times": ["a rough start in PBEsol or PBEsol+U, an HSE06 relaxation, and the couplings in HSE06 and then in the three other methods, in VASP (189 atoms): 3,025 s on 16 vCPUs (Intel Xeon)."]}